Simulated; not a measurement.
{"reaction": "Mo(NEt2)4 → Mo(NHEt)(NEt2)3 + C2H4", "what": "Loss of an alkene from NEt2 in tetrakis(diethylamido)molybdenum, in the gas", "ligands": {"NEt2": "diethylamido", "NHEt": "ethylamido"}, "about": "Each species is calculated as one uncharged molecule in vacuum, in its lowest form found, whatever its form in a real solid, liquid or vapour. Molecules are chosen to fill series, and some have never been made.", "series": ["Loss of an alkene from NEt2 in M(NEt2)4, in the gas", "Loss of an alkene from X in MoX4, in the gas"], "method": {"program": "The DFT code, in Gaussian basis sets, with all electrons and scalar relativity (X2C).", "structures": "Shapes, conformers and spins were searched with the learned potential OrbMol-v2. The lowest few of each spin were then relaxed in PBE0-D3(BJ), which also gave the harmonic vibrations. That used x2c-TZVPPall on C and H, and the energies' basis on other atoms.", "energies": "Single points on those structures, each with a search for lower electronic states, in x2c-TZVPPall (quadruple zeta from K on) with added diffuse functions, and with no counterpoise correction. Open shells are unrestricted, and so is a singlet where that lowers it. Each species has the spin that is lowest in ωB97M-V, which is the main method. ωB97M(2) is a double hybrid. Its second-order term can fail badly for a partly filled d shell, above all in the first row.", "thermal_terms": "An ideal gas at 1 bar, of rigid rotors with PBE0-D3(BJ)'s unscaled harmonic vibrations. The entropy of modes under about 100 cm⁻¹ is damped by Grimme's formula. Only one conformer counts, so entropies and free energies of floppy molecules are rough. All the methods share these terms, and the spin–orbit shift.", "charges_and_bond_orders": "Intrinsic charges and spin populations come from the DFT code's own form of intrinsic atomic orbitals, and bond orders are Wiberg–Mayer indices in similar orbitals.", "spin_orbit_coupling": "Its shift is that of self-consistent two-component PBE0, in a triple-zeta basis with spin–orbit core potentials on heavy atoms. A light degenerate radical has its first-order lowering instead, and a free F, Cl or Br atom has its hydride's shift plus that lowering (an atom's from the DFT code's built-in PBE atom)."}, "check_against_measurements": "This kind of step is unchecked, as the check had no such case. On 16 measured enthalpies of reductive elimination (of H2, CH4, SiH4 or a halogen, mostly from groups 13 and 14), ωB97M-V is off by a mean of 11 kJ/mol (3.7%), and passes the marks that were set beforehand.", "check_of_the_search": "Of 139 random reactions that were searched again, with 2.5 times the effort and other random starts, 0 of 263 species and 2 of 32 saddles came out over 4 kJ/mol lower. The largest fall in a barrier was 41 kJ/mol (13%). The reaction enthalpies moved by a mean of 0.1 kJ/mol (0.04%). That leaves out 1 whose repeat hadn't ended.", "products_less_reactants": {"enthalpy_at_298_K_kJ_per_mol": {"ωB97M-V": 80.7, "PBE0-D3(BJ)": 94.0, "r²SCAN-D4": 84.1, "ωB97M(2)": 84.2}, "agreement": "The 4 values agree on its sign. They span 13 kJ/mol, or 16% of ωB97M-V's.", "its_parts_kJ_per_mol": {"ωB97M-V electronic energy": 92.0, "spin–orbit shift": 0.0, "PBE0-D3(BJ) zero-point energy": -14.3, "heating to 298 K": 3.0}, "PBE0-D3(BJ)_entropy_at_298_K_J_per_mol_K": 182, "ωB97M-V_Gibbs_energy_at_1_bar_kJ_per_mol": {"298 K": 26, "500 K": -12, "700 K": -51}, "D3(BJ)_dispersion's_part_of_PBE0's_value_kJ_per_mol": 18.7}, "barrier": {"path": "One step, in the reactant's spin, in which a hydrogen moves from the alkyl group's second carbon to the ligand's donor atom, whose bond to that group breaks. No other mechanism was searched, and one may be faster.", "search": "It's the lowest found in 48 tries with the learned potential OrbMol-v2, refined in PBE0-D3(BJ). Only the potential's own saddle, which lies close by, was followed downhill to both sides.", "check_against_measurements": "This kind of step is unchecked, as the check had no such case. A check on 9 measured activation energies (of β-hydride elimination from alkyls of B, Al and Ga, and of the decay of SiH4, Si2H6 and GeH4) missed its marks, as only 5 gave a saddle in PBE0. With ωB97M-V added for such saddles, 9 of the same cases give one, and ωB97M-V is off by a mean of 10 kJ/mol (6.3%), and most on Si2H6, whose saddle lies under its products. Its changes between like molecules are 83% off, and too few are clear for a verdict.", "from_the_separate_reactants_to_the_saddle_without_tunnelling": {"enthalpy_at_298_K_kJ_per_mol": {"ωB97M-V": 275.1, "PBE0-D3(BJ)": 268.7, "r²SCAN-D4": 260.1, "ωB97M(2)": 276.1}, "agreement": "The 4 values agree on its sign. They span 16 kJ/mol, or 6% of ωB97M-V's.", "its_parts_kJ_per_mol": {"ωB97M-V electronic energy": 289.5, "spin–orbit shift": 0.0, "PBE0-D3(BJ) zero-point energy": -13.2, "heating to 298 K": -1.2}, "PBE0-D3(BJ)_entropy_at_298_K_J_per_mol_K": 2, "ωB97M-V_Gibbs_energy_at_1_bar_kJ_per_mol": {"298 K": 274, "500 K": 272, "700 K": 270}, "D3(BJ)_dispersion's_part_of_PBE0's_value_kJ_per_mol": -5.8}, "saddle_in_PBE0-D3(BJ)": {"imaginary_wavenumber_cm⁻¹": 591, "breaking": [{"bond": "C–H", "length_Å": 1.784, "order": 0.25}, {"bond": "N–C", "length_Å": 1.542, "order": 0.88}], "forming": [{"bond": "N–H", "length_Å": 1.12, "order": 0.61}], "moving_hydrogen's_intrinsic_charge_e": 0.26, "centre's_intrinsic_charge_e": 1.09, "atoms_Å": "Mo 0.000 0.000 0.000; C -3.084 0.358 -1.501; C -1.939 1.095 -2.156; N -0.634 0.460 -1.908; C 0.433 1.032 -2.863; C 0.433 0.018 -3.963; H -4.028 0.860 -1.720; H -2.969 0.306 -0.416; H -3.150 -0.664 -1.878; H -2.083 1.116 -3.243; H -1.891 2.130 -1.808; H 1.368 1.096 -2.299; H 0.129 2.049 -3.126; H 1.386 -0.486 -4.115; H 0.030 0.374 -4.911; H -0.608 -0.432 -2.585; C 2.382 -3.050 -0.720; C 2.079 -1.637 -1.190; N 1.785 -0.685 -0.131; C 2.789 -0.555 0.906; C 4.111 0.001 0.399; H 2.477 -3.714 -1.581; H 3.315 -3.107 -0.157; H 1.580 -3.429 -0.084; H 1.222 -1.652 -1.878; H 2.907 -1.265 -1.807; H 2.386 0.113 1.673; H 2.970 -1.518 1.403; H 4.583 -0.675 -0.316; H 4.806 0.146 1.228; H 3.961 0.961 -0.098; C -0.061 -2.574 2.896; C -0.993 -1.491 2.372; N -1.017 -1.351 0.925; C -1.446 -2.532 0.196; C -2.901 -2.905 0.432; H -0.037 -2.555 3.988; H 0.955 -2.419 2.528; H -0.381 -3.572 2.594; H -2.009 -1.672 2.746; H -0.689 -0.527 2.786; H -1.302 -2.333 -0.873; H -0.811 -3.397 0.430; H -3.074 -3.204 1.467; H -3.559 -2.065 0.207; H -3.184 -3.745 -0.205; C 0.613 3.912 0.057; C 1.012 2.650 0.805; N -0.052 1.664 0.930; C -1.240 2.117 1.641; C -0.976 2.519 3.083; H 1.478 4.565 -0.065; H -0.154 4.479 0.587; H 0.231 3.664 -0.936; H 1.837 2.166 0.278; H 1.396 2.915 1.798; H -1.712 2.955 1.111; H -1.961 1.296 1.623; H -1.916 2.750 3.587; H -0.341 3.404 3.149; H -0.486 1.710 3.628"}}, "rates": {"method": "Transition-state theory for this one path, with no tunnelling or recrossing. It's capped where the step or its reverse would outrun the collisions of hard spheres 5 Å across. It's the forward rate alone, in the high-pressure limit, so a small molecule at a reactor's pressure can be far slower, and a surface far faster. The rates aren't checked against measurements, and an error of 10 kJ/mol changes one 8-fold at 300 °C. The methods share their entropies, whose error can be tenfold too, and isn't in the spread.", "200 °C": {"log10_of_the_rate_per_s": {"ωB97M-V": -17.1, "PBE0-D3(BJ)": -16.4, "r²SCAN-D4": -15.4, "ωB97M(2)": -17.2}, "spread_across_methods_in_powers_of_ten": 1.8, "in_ωB97M-V": {"set_by": "the saddle", "ΔH_kJ_per_mol": 275, "log10_of_the_prefactor_of_exp(−ΔH/RT)_per_s": 13.3}}, "300 °C": {"log10_of_the_rate_per_s": {"ωB97M-V": -11.7, "PBE0-D3(BJ)": -11.1, "r²SCAN-D4": -10.3, "ωB97M(2)": -11.8}, "spread_across_methods_in_powers_of_ten": 1.5, "in_ωB97M-V": {"set_by": "the saddle", "ΔH_kJ_per_mol": 275, "log10_of_the_prefactor_of_exp(−ΔH/RT)_per_s": 13.4}}, "400 °C": {"log10_of_the_rate_per_s": {"ωB97M-V": -7.8, "PBE0-D3(BJ)": -7.3, "r²SCAN-D4": -6.7, "ωB97M(2)": -7.9}, "spread_across_methods_in_powers_of_ten": 1.2, "in_ωB97M-V": {"set_by": "the saddle", "ΔH_kJ_per_mol": 275, "log10_of_the_prefactor_of_exp(−ΔH/RT)_per_s": 13.5}}}, "species": [{"species": "Mo(NEt2)4", "name": "tetrakis(diethylamido)molybdenum", "formula": "C16H40MoN4", "spin": "singlet", "spins_tried": ["singlet", "triplet"], "starts_relaxed": {"by the learned potential": 142, "by DFT, until clearly higher": 4}, "in_PBE0-D3(BJ)": {"bonds_to_the_centre": [{"ligand": "NEt2", "count": 4, "distances_Å": {"Mo–N": 1.936}, "bond_order": 1.0, "relaxed_force_constant_N_per_m": 335, "ligand's_intrinsic_charge_e": -0.28}], "angles_degrees": {"N–Mo–N": [107, 111]}, "centre's_charge_e": {"intrinsic": 1.1, "Bader": 1.89}, "dipole_moment_D": 0.0, "highest_filled_level_eV": -3.87, "orbital_gap_eV": 3.61, "zero_point_energy_kJ_per_mol": 1457.5, "entropy_at_298_K_J_per_mol_K": 782, "strongest_harmonic_infrared_bands_[cm⁻¹,km/mol]": [[1037, 221], [2986, 238], [2997, 205], [3047, 260], [3124, 463]], "atoms_Å": "Mo 0.000 0.000 0.000; C -2.681 1.999 -2.007; C -2.165 0.568 -1.944; N -0.733 0.443 -1.737; C 0.093 1.015 -2.785; C -0.028 0.296 -4.120; H -3.771 2.007 -2.079; H -2.292 2.538 -2.873; H -2.391 2.549 -1.109; H -2.658 0.048 -1.118; H -2.466 0.034 -2.856; H 1.132 0.965 -2.447; H -0.128 2.082 -2.933; H 0.192 -0.767 -4.006; H 0.673 0.716 -4.845; H -1.031 0.389 -4.541; C 2.250 -3.080 -0.794; C 2.150 -1.625 -1.232; N 1.800 -0.691 -0.176; C 2.756 -0.609 0.914; C 4.099 -0.022 0.507; H 2.432 -3.724 -1.656; H 3.067 -3.241 -0.087; H 1.322 -3.399 -0.315; H 1.384 -1.539 -2.007; H 3.093 -1.324 -1.709; H 2.313 0.021 1.691; H 2.922 -1.592 1.377; H 4.620 -0.659 -0.210; H 4.747 0.090 1.379; H 3.966 0.961 0.049; C -0.147 -2.774 2.730; C -0.997 -1.589 2.294; N -1.058 -1.375 0.859; C -1.657 -2.460 0.101; C -3.139 -2.657 0.382; H -0.084 -2.816 3.819; H 0.865 -2.685 2.330; H -0.562 -3.724 2.389; H -2.010 -1.697 2.706; H -0.591 -0.677 2.740; H -1.524 -2.229 -0.960; H -1.131 -3.409 0.275; H -3.319 -2.970 1.412; H -3.689 -1.729 0.211; H -3.552 -3.427 -0.273; C 0.580 3.856 0.074; C 1.014 2.642 0.883; N -0.008 1.624 1.054; C -1.195 2.058 1.770; C -0.937 2.403 3.229; H 1.426 4.530 -0.082; H -0.203 4.426 0.576; H 0.201 3.549 -0.903; H 1.863 2.166 0.384; H 1.389 2.972 1.861; H -1.667 2.921 1.278; H -1.923 1.244 1.720; H -1.874 2.642 3.736; H -0.278 3.266 3.332; H -0.472 1.561 3.746"}}, {"species": "Mo(NHEt)(NEt2)3", "name": "tris(diethylamido)(ethylamido)molybdenum", "formula": "C14H36MoN4", "spin": "singlet", "spins_tried": ["singlet", "triplet"], "starts_relaxed": {"by the learned potential": 142, "by DFT, until clearly higher": 4}, "in_PBE0-D3(BJ)": {"bonds_to_the_centre": [{"ligand": "NHEt", "count": 1, "distances_Å": {"Mo–N": 1.933}, "bond_order": 1.03, "relaxed_force_constant_N_per_m": 330, "ligand's_intrinsic_charge_e": -0.3}, {"ligand": "NEt2", "count": 3, "distances_Å": {"Mo–N": 1.929}, "bond_order": 1.03, "relaxed_force_constant_N_per_m": 346, "ligand's_intrinsic_charge_e": -0.26}], "angles_degrees": {"N–Mo–N": [107, 109, 114]}, "centre's_charge_e": {"intrinsic": 1.11, "Bader": 1.9}, "dipole_moment_D": 0.18, "highest_filled_level_eV": -3.92, "orbital_gap_eV": 3.67, "zero_point_energy_kJ_per_mol": 1309.0, "entropy_at_298_K_J_per_mol_K": 745, "strongest_harmonic_infrared_bands_[cm⁻¹,km/mol]": [[1035, 157], [2994, 224], [3005, 171], [3050, 174], [3122, 230]], "atoms_Å": "Mo 0.000 0.000 0.000; C -3.711 -0.098 1.090; C -2.762 -1.114 0.474; N -1.389 -0.978 0.922; H -3.720 -0.185 2.179; H -3.399 0.918 0.840; H -4.734 -0.244 0.733; H -3.126 -2.129 0.685; H -2.770 -1.009 -0.616; H -1.318 -1.172 1.917; C 3.745 -0.136 -0.548; C 2.886 0.307 0.629; N 1.680 -0.485 0.814; C 1.916 -1.788 1.414; C 2.014 -1.721 2.931; H 3.180 -0.066 -1.479; H 4.079 -1.170 -0.438; H 4.634 0.492 -0.636; H 3.488 0.289 1.547; H 2.587 1.349 0.480; H 2.827 -2.248 1.008; H 1.090 -2.449 1.140; H 1.086 -1.330 3.352; H 2.827 -1.067 3.250; H 2.196 -2.711 3.356; C 1.142 -2.727 -2.357; C -0.147 -1.922 -2.263; N 0.038 -0.537 -1.861; C 0.612 0.313 -2.889; C -0.392 0.745 -3.946; H 1.829 -2.312 -3.096; H 0.931 -3.759 -2.646; H 1.656 -2.738 -1.394; H -0.811 -2.394 -1.534; H -0.673 -1.964 -3.226; H 1.464 -0.180 -3.379; H 1.021 1.205 -2.403; H 0.083 1.387 -4.692; H -1.214 1.300 -3.491; H -0.815 -0.114 -4.469; C -0.551 3.739 -1.396; C -1.222 2.627 -0.604; N -0.306 1.893 0.251; C 0.032 2.577 1.490; C -1.075 2.572 2.534; H -0.095 4.480 -0.737; H 0.232 3.333 -2.038; H -1.277 4.257 -2.026; H -1.678 1.918 -1.302; H -2.052 3.049 -0.019; H 0.325 3.613 1.274; H 0.918 2.092 1.909; H -1.976 3.072 2.174; H -1.346 1.547 2.797; H -0.751 3.087 3.441"}}, {"species": "C2H4", "name": "ethylene", "formula": "C2H4", "smiles": "C=C", "spin": "singlet"}], "run_times": ["search over shapes, conformers and spins, with the learned potential OrbMol-v2, 3 runs (6 to 61 atoms): 14 to 4,642 s each on 4 vCPUs (AMD EPYC).", "PBE0-D3(BJ) relaxations and vibrations, in the DFT code, 2 runs (55 to 61 atoms): 2,162 to 2,528 s each on 32 vCPUs (AMD EPYC).", "single points in four functionals, with PBE0's charges and bond orders, in the DFT code, 3 runs (55 to 61 atoms): 1,265 to 1,934 s each on 32 vCPUs (AMD EPYC).", "PBE0-D3(BJ) relaxations and vibrations, in the DFT code (6 atoms): 10 s on 4 vCPUs (AMD EPYC).", "single points in four functionals, with PBE0's charges and bond orders, in the DFT code (6 atoms): 17 s on 4 vCPUs (AMD EPYC).", "PBE0 single points without and with spin–orbit coupling, in the DFT code, 2 runs (61 atoms): 93 to 157 s each on 32 vCPUs (AMD EPYC).", "PBE0 single points without and with spin–orbit coupling, in the DFT code (55 atoms): 155 s on 16 vCPUs (AMD EPYC).", "PBE0 single points without and with spin–orbit coupling, in the DFT code (6 atoms): 3 s on 4 vCPUs (AMD EPYC).", "search for the saddle point, with the learned potential OrbMol-v2 (61 atoms): 4,439 s on 4 vCPUs (AMD EPYC).", "PBE0-D3(BJ) saddle search and vibrations, in the DFT code (61 atoms): 1,485 s on 32 vCPUs (AMD EPYC)."]}